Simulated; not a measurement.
{"formula": "IrSbS", "space_group": "P2_13", "property": "elastic stiffness", "method": {"name": "r²SCAN, from the stresses under strains of about 1% with the atoms relaxed, at 0 K", "program": "dft", "known_error": "In our tests of r²SCAN on semiconductors and insulators without moments, the bulk modulus was typically 6% from the measured one (167 crystals), and the shear modulus 4%, mostly too high (57)."}, "notes": ["The constants are the independent ones, in Voigt's notation.", "The first three moduli are a polycrystal's, as Hill's means of Reuss's and Voigt's bounds, and they give the sound speeds and the Debye temperature. The hydrostatic bulk modulus is a single crystal's, in the limit of zero pressure. The minimum conductivity is Cahill's estimate of what vibrations alone would carry in the same solid fully disordered, at high temperature, and isn't the crystal's.", "An elastically stable crystal can still have unstable vibrations.", "The values leave out spin–orbit coupling.", "The remaining notes are on the crystal's structure and ground state.", "The gap in r²SCAN is typically 20 to 30% too narrow, by our tests.", "With spin–orbit coupling a gap in r²SCAN is usually too narrow, so it needn't be nearer the real one than the gap without."], "structure": {"cell": {"a": 6.073}, "sites": [["Ir", "4a", 0.0118, 0.0118, 0.0118], ["Sb", "4a", 0.3779, 0.3779, 0.3779], ["S", "4a", 0.6165, 0.6165, 0.6165]], "relaxed_in": "r²SCAN", "starting_structure": "a calculated one from the Materials Project"}, "values": {"bulk_modulus_GPa": 151, "shear_modulus_GPa": 97.0, "young_modulus_GPa": 240, "poisson_ratio": 0.24, "elastically_stable": true, "elastic_constants_GPa": {"C11": 316, "C12": 68.9, "C44": 82.5}, "density_g_per_cm3": 10.3, "hydrostatic_bulk_modulus_GPa": 151, "bulk_modulus_bounds_GPa": [151, 151], "shear_modulus_bounds_GPa": [95.0, 98.9], "universal_anisotropy_index": 0.2, "bulk_over_shear_modulus": 1.56, "young_moduli_along_x_y_z_GPa": [291, 291, 291], "linear_compressibilities_along_x_y_z_per_TPa": [2.21, 2.21, 2.21], "longitudinal_sound_speed_km_per_s": 5.23, "transverse_sound_speed_km_per_s": 3.07, "mean_sound_speed_km_per_s": 3.41, "debye_temperature_K": 382, "minimum_lattice_thermal_conductivity_W_per_m_K": 0.9}, "measured": ["Measured: density 10.45 g/cm³ (pyrite type, 298 K, ordered, X-ray density).", "Measured: density 10.5 g/cm³ (tolovkite, calculated from X-ray cell)."], "ground_state": {"method": "r²SCAN", "program": "dft", "energy_above_hull_meV_per_atom": 0, "magnetic_order": "none"}, "run_times": {"this_property": ["r²SCAN relaxation in a fixed cell for the elastic constants, 2 runs (12 atoms, 5×5×5 k-mesh, 5 steps): 79 to 86 s each on 16 vCPUs."]}}